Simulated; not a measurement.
{"formula": "Mn2Fe3Sb(PO4)6", "space_group": "R3", "property": "magnetic ground state among collinear orders", "method": {"name": "r²SCAN+U (U = 1.7 eV on Mn and 2.5 eV on Fe)", "program": "dft", "known_error": "On oxides and halides with a U in our tests, it told rightly whether a magnet has a net moment or is an antiferromagnet in 158 of 184, missed measured ordered moments by 0.3 μB on average, and gave an order to 10 of 11 that really have none. Its competing phases and elements may have used one too. Put on one zero, their energies agreed within 0.13 meV per atom in nine of ten, but about one magnetic run in fifty ended in another state."}, "notes": ["The moments are spins alone, and a site's is that within a sphere whose radius is about 0.4 of its atom's shortest bond.", "A label such as Mn1 counts that element's sites, in the structure's order.", "The values with spin–orbit coupling rest on a further run, with no atom moved and the spins started along c. All the others leave it out.", "In our tests on oxides, the gap in r²SCAN with a U missed measured ones by 0.5 eV on average, and was about as often too wide as too narrow."], "caution": "Some of these results are doubtful; see the notes after them.", "structure": {"cell": {"a": 8.589, "c": 21.082}, "sites": [["Mn", "3a", 0, 0, -0.0009], ["Mn", "3a", 0, 0, 0.4931], ["Fe", "3a", 0, 0, 0.1396], ["Fe", "3a", 0, 0, 0.3478], ["Fe", "3a", 0, 0, 0.6377], ["Sb", "3a", 0, 0, 0.8493], ["P", "9b", 0.0024, 0.7088, 0.2426], ["P", "9b", 0.0394, 0.3701, 0.4085], ["O", "9b", 0.0175, 0.8381, 0.9135], ["O", "9b", 0.0183, 0.1833, 0.4157], ["O", "9b", 0.1393, 0.4687, 0.471], ["O", "9b", 0.1391, 0.672, 0.8492], ["O", "9b", 0.1392, 0.6745, 0.9696], ["O", "9b", 0.1442, 0.4702, 0.3507], ["O", "9b", 0.1647, 0.6811, 0.2379], ["O", "9b", 0.1689, 0.4788, 0.7387]], "relaxed_in": "r²SCAN+U (U = 1.7 eV on Mn and 2.5 eV on Fe)", "starting_structure": "a calculated one from the Materials Project"}, "values": {"magnetic_order": "ferrimagnetic", "kind_of_order_is_decided_in_this_method": true, "net_moment_μB_per_formula_unit": 5.0, "magnetisation_T": 0.13, "site_moments_μB": {"Mn1": 4.3, "Mn2": -4.34, "Fe1": -4.01, "Fe2": 4.04, "Fe3": 4.02, "O2": 0.04, "O4": -0.08, "O5": 0.08, "O6": 0.07, "O7": 0.04}, "with_spin_orbit": {"sizes_of_spin_moments_μB": {"Mn": 4.32, "Fe": 4.02}, "net_spin_moment_μB_per_formula_unit": 5.0}, "without_it_on_the_same_k_points": {"sizes_of_spin_moments_μB": {"Mn": 4.32, "Fe": 4.02}, "net_spin_moment_μB_per_formula_unit": 5.0}, "list_of_orders": [{"order": "the ground state's order (spins opposed in all of the Fe1–Mn1 pairs at 2.96 Å, all of the Fe3–Mn2 pairs at 3.05 Å, all of the Fe2–Mn2 pairs at 3.06 Å and none of the Fe2–Mn1 pairs at 4.97 Å)", "energy_meV_per_magnetic_atom": -15.9}, {"order": "spins opposed in none of the Fe1–Mn1 pairs at 2.96 Å, all of the Fe3–Mn2 pairs at 3.05 Å, all of the Fe2–Mn2 pairs at 3.06 Å and all of the Fe2–Mn1 pairs at 4.97 Å", "energy_meV_per_magnetic_atom": -14.6}, {"order": "spins opposed in all of the Fe1–Mn1 pairs at 2.96 Å, none of the Fe3–Mn2 pairs at 3.05 Å, all of the Fe2–Mn2 pairs at 3.06 Å and all of the Fe2–Mn1 pairs at 4.97 Å", "energy_meV_per_magnetic_atom": -12.9}, {"order": "Fe opposed to Mn (spins opposed in all of the Fe1–Mn1 pairs at 2.96 Å, all of the Fe3–Mn2 pairs at 3.05 Å, all of the Fe2–Mn2 pairs at 3.06 Å and all of the Fe2–Mn1 pairs at 4.97 Å)", "energy_meV_per_magnetic_atom": -8.7}, {"order": "parallel spins", "energy_meV_per_magnetic_atom": 0}]}, "ground_state": {"method": "r²SCAN+U", "program": "dft", "energy_above_hull_meV_per_atom": 9}, "notes_on_the_results": {"notes": ["By their coarse meshes of k-points, the list's energies can be several meV off.", "Spins are opposed in all of the Fe1–Mn1 pairs at 2.96 Å and in all of the Fe3–Mn2 pairs at 3.05 Å.", "This is the lowest state found from 39 collinear starts. The list's distances and energies, per Mn or Fe atom, are from rougher runs with fewer k-points, on the structure relaxed from parallel spins. With the full k-points, and relaxed only where that promised a gain, this state lies 15.9 meV per Mn or Fe atom below parallel spins. Relaxing this order promised next to no gain, so its structure is the one to which the parallel start relaxed. The list leaves out further states, from −12.4 up."]}}